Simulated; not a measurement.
{"material": "amorphous Ga₈₇Mg₁₃ oxide", "family": "amorphous oxide semiconductors", "design": {"base": "Ga", "second": "Mg", "second_percent": 13, "third": null, "third_percent": 0, "fourth": null, "fourth_percent": 0}, "nominal_atomic_percent": {"Ga": 35.73, "Mg": 5.34, "O": 58.93}, "method": "One cell of this glass, which learned potentials quenched from the melt and DFT then relaxed. One cell's values scatter about the glass's. Springs kept the hot anions from pairing. So fast a quench leaves more disorder than a real glass has, and the composition may really crystallise or unmix. VASP then calculated the cells in r²SCAN+rVV10 at one k-point, without spin. A cell counts as relaxed if no force is over 0.15 eV/Å. A learned potential proposes how the ions follow a strain or a field, and directions in which it slides are pinned. That can leave one cell's modulus a fifth too high. The moduli are Voigt's averages, an upper bound. Neighbours are counted within 1.32 times the cation's usual distance to its three nearest anions, and their means are over the cations. The mean bond length averages each kind of bond's median. The formation energy is from the elements' crystals and molecules, whose runs had their own cutoff and k-meshes, with no correction. The electrons' responses are plain r²SCAN's. The spectrum is of independent electrons on a finer mesh, with the empty bands raised by HSE06's shift. Tauc's line is fitted where α is 30,000 to 200,000 per cm, and no gap is given where it ends well below the cells' lowest transitions. The index is at 633 nm, from ε∞ in a finite field, with that spectrum's dispersion.", "check_against_measurements": {"summary": "Against measurements on dense films and bulk glasses of oxides and oxynitrides, this method's mean error, and its root-mean-square error in a change, were: density 1% low and 5% (45 cases); Young's modulus 18% low and 21% (29 cases); index 1% high and 3% (34 cases); dielectric constant κ 3% low and 37% (76 cases); Tauc gap 13% low and 23% (31 cases, and 1 with no value). Over amorphous materials of all sorts, they were 1% high and 2% for 50 bond lengths, and 1% high and 13% for 53 coordination numbers. No formation energy or thermal conductivity was compared.", "properties": {"density": {"bar": "met", "least_change_taken_as_resolved": "12%"}, "Young's modulus": {"bar": "missed, with an error in a change of 21% (23% among films), against a bar of 11% and 64% for predicting no change", "least_change_taken_as_resolved": "26%"}, "refractive index": {"bar": "missed, with an error in a change of 4.1% among films, against a bar of 3.5% and 19% for predicting no change", "least_change_taken_as_resolved": "7%"}, "dielectric constant κ": {"bar": "missed, with an error in a change of 37% (45% among films), against a bar of 15% and 90% for predicting no change", "least_change_taken_as_resolved": "57%"}, "mean bond length": {"bar": "missed, with an error in a change of 2.7% among films, against a bar of 2% and 22% for predicting no change", "least_change_taken_as_resolved": "4%"}, "mean coordination number": {"bar": "missed, with an error in a change of 13% (15% among films), against a bar of 10% and 69% for predicting no change", "least_change_taken_as_resolved": "17%"}}}, "atoms_in_the_cell": {"Ga": 36, "Mg": 6, "O": 60}, "density_g_per_cm3": 5.027, "youngs_modulus_gpa": 109.123, "mean_coordination": 4.571, "mean_bond_length_angstrom": 1.911, "formation_energy_ev_per_atom": -2.122, "static_dielectric_constant": 11.616, "refractive_index": 1.869, "bulk_modulus_gpa": 102.28, "shear_modulus_gpa": 41.266, "electronic_dielectric_constant": 3.396, "hse06_gap_between_levels_at_gamma_ev": 3.417, "failures": [], "structure_from_the_learned_potential": {"cubic_cell_side_angstrom": 10.654, "positions_angstrom": {"Ga": [[10.014, 9.851, 4.515], [3.354, 4.34, 1.365], [3.214, 10.52, 8.3], [10.161, 2.958, 7.897], [3.814, 4.961, 7.05], [8.381, 4.934, 4.616], [0.463, 6.75, 0.614], [3.275, 7.087, 4.276], [10.404, 3.961, 10.609], [6.4, 9.784, 0.823], [0.238, 6.392, 4.715], [4.58, 8.007, 7.135], [2.28, 2.828, 9.196], [2.721, 6.123, 9.38], [7.71, 1.926, 10.105], [9.188, 9.045, 7.017], [7.193, 4.759, 0.114], [6.94, 8.233, 5.01], [7.855, 1.497, 7.279], [1.288, 8.985, 9.81], [0.745, 0.853, 0.539], [5.66, 3.335, 5.687], [3.807, 7.552, 1.481], [1.422, 8.818, 2.838], [1.475, 9.102, 6.289], [6.517, 10.011, 8.506], [7.177, 0.67, 4.463], [5.313, 2.019, 2.263], [5.867, 5.433, 2.991], [7.028, 5.831, 7.388], [2.406, 1.788, 3.185], [9.178, 10.096, 1.413], [8.678, 2.424, 2.314], [2.21, 4.141, 4.682], [8.269, 7.514, 9.784], [2.525, 1.818, 6.413]], "Mg": [[10.169, 2.433, 4.902], [8.245, 7.214, 2.399], [4.908, 2.073, 9.849], [10.304, 6.176, 7.621], [4.057, 10.079, 4.565], [3.531, 10.326, 1.141]], "O": [[7.369, 5.92, 9.271], [4.777, 8.834, 0.648], [10.497, 9.95, 10.585], [10.205, 9.134, 2.715], [0.576, 4.644, 5.324], [6.532, 4.37, 4.43], [7.789, 10.252, 7.212], [3.729, 3.207, 5.898], [0.745, 2.427, 10.25], [6.988, 5.808, 1.538], [9.37, 6.237, 3.731], [2.426, 10.499, 10.109], [1.553, 7.006, 3.556], [2.595, 4.536, 8.417], [6.445, 1.187, 8.759], [8.737, 8.605, 5.246], [3.511, 5.987, 0.39], [10.542, 10.131, 6.518], [0.87, 5.023, 0.89], [7.669, 9.09, 1.974], [1.937, 0.571, 1.936], [1.273, 9.692, 4.491], [3.583, 1.699, 8.39], [5.668, 4.542, 7.139], [9.021, 0.736, 4.415], [10.205, 4.547, 8.833], [1.52, 2.153, 4.787], [6.343, 7.503, 6.722], [3.29, 5.555, 5.349], [7.778, 0.487, 0.538], [5.128, 0.815, 0.839], [3.01, 0.084, 6.316], [3.373, 3.059, 0.055], [6.401, 3.246, 10.251], [1.217, 2.352, 7.612], [3.359, 8.905, 2.909], [8.717, 3.491, 0.643], [9.319, 7.114, 0.592], [4.198, 6.318, 2.847], [6.084, 9.853, 4.66], [6.53, 1.748, 5.897], [8.541, 5.51, 6.415], [9.955, 1.196, 1.798], [0.58, 7.359, 6.262], [6.747, 6.933, 3.807], [5.032, 3.846, 2.137], [9.154, 3.51, 3.668], [9.241, 7.739, 8.259], [3.64, 8.33, 5.59], [4.803, 9.523, 8.137], [7.085, 8.913, 9.848], [8.984, 1.839, 8.817], [2.058, 9.049, 8.07], [1.736, 8.112, 1.026], [4.146, 1.227, 3.524], [7.009, 1.734, 2.92], [3.96, 6.592, 8.07], [2.426, 3.657, 2.878], [1.092, 7.034, 9.457], [9.077, 2.669, 6.462]]}}, "structure_relaxed_by_dft": {"cubic_cell_side_angstrom": 10.61, "positions_angstrom": {"Ga": [[9.988, 9.78, 4.473], [3.305, 4.341, 1.376], [3.211, 10.477, 8.282], [10.096, 3.007, 7.829], [3.802, 4.929, 7.008], [8.447, 4.799, 4.669], [0.485, 6.719, 0.649], [3.244, 7.065, 4.228], [10.366, 3.952, 10.589], [6.37, 9.767, 0.828], [0.191, 6.428, 4.689], [4.554, 7.979, 7.106], [2.254, 2.816, 9.165], [2.705, 6.094, 9.324], [7.679, 1.941, 10.06], [9.21, 9.014, 6.984], [7.156, 4.754, 0.116], [6.914, 8.195, 5.009], [7.8, 1.498, 7.249], [1.259, 8.929, 9.743], [0.763, 0.817, 0.514], [5.639, 3.321, 5.644], [3.832, 7.498, 1.454], [1.445, 8.841, 2.779], [1.532, 9.12, 6.23], [6.517, 9.952, 8.46], [7.118, 0.649, 4.442], [5.268, 2.012, 2.254], [5.845, 5.406, 2.998], [7.019, 5.812, 7.372], [2.357, 1.739, 3.19], [9.143, 10.04, 1.402], [8.649, 2.373, 2.3], [2.125, 4.136, 4.665], [8.267, 7.49, 9.764], [2.522, 1.823, 6.407]], "Mg": [[10.103, 2.265, 4.891], [8.172, 7.185, 2.41], [4.882, 2.076, 9.8], [10.326, 6.18, 7.602], [4.035, 10.028, 4.543], [3.524, 10.264, 1.119]], "O": [[7.339, 5.919, 9.244], [4.76, 8.797, 0.599], [10.42, 9.887, 10.507], [10.166, 9.05, 2.686], [0.532, 4.699, 5.377], [6.566, 4.345, 4.416], [7.781, 10.206, 7.156], [3.721, 3.196, 5.864], [0.734, 2.415, 10.225], [6.943, 5.807, 1.532], [9.271, 6.185, 3.724], [2.384, 10.489, 10.072], [1.51, 7.01, 3.508], [2.561, 4.507, 8.366], [6.412, 1.173, 8.731], [8.723, 8.537, 5.22], [3.521, 5.957, 0.356], [10.53, 10.146, 6.459], [0.928, 4.989, 0.909], [7.623, 9.067, 2.001], [1.916, 0.466, 1.958], [1.308, 9.727, 4.425], [3.57, 1.707, 8.336], [5.665, 4.522, 7.103], [8.959, 0.692, 4.365], [10.158, 4.564, 8.821], [1.483, 2.15, 4.792], [6.33, 7.484, 6.715], [3.241, 5.543, 5.321], [7.757, 0.523, 0.568], [5.101, 0.807, 0.825], [2.995, 0.075, 6.29], [3.353, 3.033, 0.072], [6.355, 3.257, 10.178], [1.183, 2.338, 7.581], [3.398, 8.832, 2.898], [8.671, 3.479, 0.653], [9.291, 7.07, 0.632], [4.13, 6.219, 2.811], [6.03, 9.8, 4.657], [6.474, 1.72, 5.874], [8.556, 5.493, 6.434], [9.958, 1.167, 1.806], [0.562, 7.415, 6.224], [6.606, 6.973, 3.757], [5.004, 3.831, 2.138], [9.214, 3.437, 3.646], [9.256, 7.731, 8.252], [3.584, 8.301, 5.573], [4.79, 9.484, 8.12], [7.091, 8.896, 9.83], [8.951, 1.857, 8.761], [2.068, 8.993, 8.041], [1.765, 8.103, 0.981], [4.111, 1.2, 3.518], [6.963, 1.74, 2.92], [3.957, 6.555, 8.034], [2.379, 3.612, 2.872], [1.059, 6.976, 9.409], [8.99, 2.703, 6.391]]}}, "run_times": ["melt and quench on the learned potential PET-MAD-S 1.6 (with VASP's single points, to correct its pressure), 6 runs (100 to 102 atoms): 1,604 to 2,469 s each on 16 vCPUs (AMD EPYC, Intel Xeon).", "r²SCAN+rVV10 relaxation in VASP, 6 runs (100 to 102 atoms): 449 to 2,394 s each on 16 vCPUs (AMD EPYC, Intel Xeon).", "r²SCAN response to a field in VASP, 4 runs (100 to 102 atoms): 1,132 to 2,991 s each on 16 vCPUs (AMD EPYC, Intel Xeon).", "r²SCAN+rVV10 force constants in VASP, 4 runs (100 to 102 atoms): 754 to 2,404 s each on 16 vCPUs (AMD EPYC, Intel Xeon).", "r²SCAN+rVV10 elastic constants in VASP, 6 runs (100 to 102 atoms): 1,659 to 3,484 s each on 16 vCPUs (AMD EPYC, Intel Xeon).", "HSE06 levels in VASP, 4 runs (100 to 102 atoms): 273 to 695 s each on 16 vCPUs (AMD EPYC, Intel Xeon).", "r²SCAN optical spectrum in VASP, 4 runs (100 to 102 atoms): 1,388 to 3,761 s each on 16 vCPUs (AMD EPYC, Intel Xeon)."]}